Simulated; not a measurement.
{"formula": "CaMg3SiN4", "space_group": "I4_1/a", "property": "point defect", "of": {"defect": "Ca vacancy"}, "method": {"name": "HSE06 supercell at one k-point, with the atoms held where r²SCAN left them after a search in PBEsol, and corrected for its size", "program": "VASP 6.6.1, with our DFT code for the band gap and the permittivities, and pydefect 0.10.1 for the correction", "known_error": "This sort of defect wasn't checked systematically, but donors' levels deeper than 0.1 eV were 0.3 eV from measured ones on average, and anion vacancies' 0.5 eV; it binds localised holes less deeply than our study in r²SCAN, by up to 2 eV in the widest gaps."}, "notes": ["Charges from +4 to −2 were calculated, in a supercell of 72 atoms whose images lie 10.5 Å apart. There, at one mean-value k-point, away from Γ, VASP relaxed 40 defect structures with PBEsol, and then, with r²SCAN, the best at each charge that the defect held. A relaxation stops, often at its first step in the second functional, once it is predicted to gain under 4 meV more in the first or 8 meV in the second, and that gain is counted. One that runs out of steps may have up to 50 meV left. The size correction (after Kumagai and Oba) uses a static permittivity of 12.6 to 15.0 by axis.", "At a charge of 0 or above, the vacancy's holes can bond the anions around it in many ways. So further starting structures brought those anions together, or moved one towards the empty site. The most promising new structures, if any, were also relaxed in r²SCAN, and count where it finds them clearly lower. A still lower one isn't ruled out.", "The remaining notes are on the crystal's structure and ground state.", "The gap in r²SCAN is typically 20 to 30% too narrow, by our tests."], "caution": "Some of these results are doubtful; see the notes after them.", "values": {"host_band_gap_eV": 3.7, "stable_charges": [0, -1, -2], "further_charges_may_be_stable": true, "transition_levels": [{"charges": "0/-1", "above_valence_band_eV": null, "below_conduction_band_eV": null}, {"charges": "-1/-2", "above_valence_band_eV": 0.86, "below_conduction_band_eV": 2.85}]}, "structure": {"origin_choice": 2, "cell": {"a": 11.376, "c": 13.413}, "sites": [["Ca", "16f", 0.2255, 0.0148, 0.4037], ["Mg", "16f", 0.0067, 0.3841, 0.3221], ["Mg", "16f", 0.0155, 0.0886, 0.0605], ["Mg", "16f", 0.0294, 0.094, 0.5612], ["Si", "16f", 0.0399, 0.0693, 0.8032], ["N", "16f", 0.0398, 0.3992, 0.9137], ["N", "16f", 0.0539, 0.4289, 0.699], ["N", "16f", 0.0877, 0.4226, 0.1843], ["N", "16f", 0.0992, 0.42, 0.4537]], "relaxed_in": "r²SCAN", "starting_structure": "a measured one from the Crystallography Open Database"}, "ground_state": {"method": "r²SCAN", "program": "our DFT code", "energy_above_hull_meV_per_atom": 0, "magnetic_order": "none"}, "notes_on_the_results": {"notes": ["VASP then ran HSE06 on two of the defect's structures and on the perfect cell, with the atoms held. Those are the states that were stable in r²SCAN or might become so, and the hybrid hasn't tested any other charge. The valence-band top is the perfect cell's highest level, moved by r²SCAN's step from its k-point to the true top, and the gap of 3.7 eV is HSE06's by our DFT code.", "As the Fermi level rises through the gap, the defect's charge goes from 0 to −1, then −2. (0/−1) isn't settled: at a charge of 0, a further hole may well be held like the one before it, but this method can't show by how much. (−1/−2) lies 0.86 eV above the valence-band top and 2.85 eV below the conduction-band bottom. It isn't known whether the defect can turn positive.", "Counting from the valence-band top, the study from r²SCAN's energies, in the same gap, has (0/−1) not settled; (−1/−2) at 1.14 eV. That study's energy at a charge of −1 isn't plain r²SCAN's, whose self-interaction tends to spread a carrier. The trapped hole's energy is taken from its orbital, as calculated in the same structure without that carrier.", "At a charge of −2, its 6 nearest N (at first 2.53 to 2.91 Å away) move about 0.15 Å outwards, and its 3 nearest Mg (at first 3.06 to 3.08 Å away) move about 0.2 Å inwards. At a charge of −1, with one unpaired electron and 69% of the atoms' spin on two N, its 6 nearest N (at first 2.53 to 2.91 Å away) move about 0.1 Å outwards, and its 3 nearest Mg (at first 3.06 to 3.08 Å away) move about 0.2 Å inwards.", "With self-interaction taken out, the study in r²SCAN traps a hole 1.14 eV from the valence-band top, at a charge of −1. Methods can differ by half an eV or more on such a carrier, even on one structure.", "The study in r²SCAN has these doubts, which the hybrid hasn't tested. With the Fermi level at the valence-band top, Mg on Ca's site and a distant vacancy of Mg together cost 2.4 eV less, so there this vacancy may turn into such a pair.", "HSE06 often makes so wide a gap too narrow, by a few tenths of an eV or, in the widest, by over 2 eV, so levels may lie further from one edge or both than is given, and one just inside the true gap may be missed."]}, "run_times": {"this_property": ["Our DFT code, r²SCAN single point (72 atoms, 16 k-points): 9 s on 16 vCPUs (AMD EPYC).", "Our DFT code, HSE06 single point with band energies (72 atoms, 2×2×2 k-mesh, bands at 1 k-point): 2.9 min on 32 vCPUs (AMD EPYC).", "Our DFT code, r²SCAN single point with band energies (72 atoms, 3×3×3 k-mesh, bands at 4 k-points): 15 s on 16 vCPUs (AMD EPYC).", "Our DFT code, r²SCAN DFPT Γ-point phonons, permittivity and Born charges with their ground state (72 atoms, 16 k-points, further k-points of its own for the field's response): 6.1 min on 16 vCPUs (AMD EPYC).", "pydefect, finite-size charge corrections, 41 runs: 2 to 3 s each on 4 vCPUs, summing to 89 s.", "Its runs, timed or not, include those on the perfect crystal, and the semilocal search for the defect's structures."]}}